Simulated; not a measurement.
{"title": "A matched pair for the selective deposition of HfO₂: HfCl₄, with CF₃COOH as the inhibitor, on Cu(111) and on SiO₂", "precursor": "HfCl₄ [hafnium tetrachloride]", "inhibitor": "CF₃COOH [trifluoroacetic acid]", "co-reactant": "H₂O [water]", "series": ["Selective deposition: HfCl₄ [hafnium tetrachloride], after each inhibitor, on two surfaces. The first is bare Cu(111), and the second is amorphous SiO₂ with 4.1 OH per nm²"], "method": "Plane-wave PAW DFT, on periodic slabs. Learned potentials quenched any glass and proposed the poses and paths, and r²SCAN+rVV10 refined the lowest, so it gives the structures, bond lengths and charges. The other functionals' energies are single points on those structures, with hybrids only where the slab has a gap. A lower pose or path may exist, and only a few sorts of first reaction were searched. On a layer those were up to three sorts at what is left of the surface, and one attack on the inhibitor.", "known_errors": "Such calculations failed our test of whether they predict a measured selectivity. A kinetic rule, which we fixed beforehand, turned their energies into a call of growth on one surface, on the other, or with no selectivity. It was right for 22 of 50 published cases (44%), where always saying “no selectivity” is right for 25. Of the 25 selective cases it got 6 and had 3 backwards, and it called 9 of the other 25 selective. Where all the functionals agreed it was right for 19 of 38. On 24 further cases it got 11, as does that same guess. This tests the slabs, the energies and that rule together, and says nothing of any one energy's accuracy. The simpler comparisons of rates that are given here weren't tested themselves, and neither they nor the methods' agreement should be read as a forecast of whether or where a film grows. Each surface is one small, ideal patch, which is taken to stay as it is. A rate is that of the most reactive site that was found, however scarce, so a face with few such sites can seem as reactive as one with many. Steps, grain boundaries, dirt, later reactions, the precursor's decomposition in the gas and the growth of nuclei are left out, so a ratio of first steps' rates isn't a film's selectivity. This method's transition states missed our check against measurements: r²SCAN+rVV10 put 18 of 19, mostly of small molecules on silicon and metals, lower against the gas than experiments do, and was off by 0.38 eV on average (76% of their mean size, or 3.7 decades in a rate at 250 °C), and rev-vdW-DF2 by 0.30 eV (59%). A second check judged r²SCAN+rVV10's mean errors by pass marks that we fixed beforehand. Its measurements are mostly of small molecules, and its desorptions mostly of weakly bound ones, near 200 K. The 55 free-energy barriers to desorption from metals were 22% off, mostly too high, which passes, but is no better than guessing one value for all (rev-vdW-DF2 was 30% off, mostly too low, and misses). Without Au and Ag r²SCAN+rVV10's error is 32%, which would miss. The 31 on bare oxides and graphite were 18% off, which passes (rev-vdW-DF2 was 29% off, and misses). The 20 prefactors of desorption were 1.5 decades off, mostly too high, which only just passes, but is no better than guessing one value for all. The 16 free-energy barriers to a first reaction on metals were 26% off, mostly too low, which misses (rev-vdW-DF2 was 26% off, mostly too low, and misses). The 14 free-energy barriers to a layer's decomposition on metals were 51% off, mostly too high, which misses, and is no better than guessing one value for all (rev-vdW-DF2 was 50% off, and misses). The worst was four times too high, in a perfect layer that left its fragments no free site, and 3 more layers gave no value. The 10 chances that a precursor reacts at a collision were 4.2 decades off, too high in 8, which misses, and is no better than guessing one value for all (rev-vdW-DF2 was 4.0 decades off, too high in 8, and misses). About half of those references are our estimates from the dose that saturates a face, whereas the calculation is for its best site. The 12 chances that H₂ or CH₄ reacts at a collision with a metal were 1.6 decades off, too high in 12, which passes (rev-vdW-DF2 was 1.0 decades off, too high in 10, and passes). The 43 full layers' densities were 27% off, which misses. On metals the outcome was right for 42 of 43 molecules that react on heating, and 18 of 27 that leave whole, which misses. Another 5 of its slowest cases hadn't ended. No rate was checked for a precursor of Mo, Ru or Hf, on a native oxide, or for any precursor on a layer. The SiO₂ slab isn't in its lowest form. The values here count from the slab as it was prepared, unless they say otherwise.", "definitions": "Energies are electronic ones, in eV, with no zero-point term. A binding energy, a top and a reaction energy count from the surface and the molecule apart, and are negative where they lie lower. A reaction's top is its highest saddle, or what stands in for one, and its products may lie higher still. Its barrier is that top above the whole molecule's bound state, as it's given. No barrier was searched between that state and the gas or a path's start, so the desorption barrier is taken as the binding's size. A reaction's values are those of the site where its path was followed, and its product may lie lower at another. A table of the fastest reaction's rates takes each method's own fastest at each temperature. But on a layer each reaction's way in from the gas was followed too, and gives the top where it's the harder step. A layer's loss counts from the intact layer, with any co-reactant apart. It's that of one of the better-held molecules, so a weaker one may go sooner, and the last ones later. A method that has no value for it is given r²SCAN+rVV10's in the fates. Those and the uptakes are a freshly dosed layer's, before any co-reactant. A star marks what is bound to the surface, and ·H a molecule or ligand that has taken up a hydrogen.", "rates": {"about": "Rates are by transition-state theory, from each named method's energies on r²SCAN+rVV10's structures, with a value for each temperature. The spread is the range of the methods' logarithms. rev-vdW-DF2 and optB88-vdW are close kin, so their agreement shows little. Gases are ideal, with their translation, rigid rotation, symmetry number and spin. Calculated vibrations are r²SCAN+rVV10's harmonic ones, of the whole molecule and of the surface's light atoms that it engages. A small imaginary one counts as real, and any under 50 cm⁻¹ is raised to that. Vibrations from the clean face are r²SCAN+rVV10's harmonic ones for the same sort of state without the inhibitor, so they leave out any entropy that crowding takes. Estimated vibrations come from a rule of ours, which turns a gas's rigid motions into soft vibrations and is fitted to calculated ones, so their prefactors are only typical ones. On 919 calculated states, most of them outside that fit, it misses the free energy's thermal part by 12% on average (about 13-fold in a rate at 280 °C), and by far more with bulky ligands, so it's shifted to match a like calculated state where there is one. Every site is taken to cover 0.2 nm², to match the calculated one, to ignore its neighbours and to trap each molecule that strikes it while it's empty. Desorption follows from that by detailed balance. “At once” marks a constant over kT/h, about 10¹³ s⁻¹, where this theory fails and no spread is given. A reaction's rate is how fast an unreacted site is converted for good, if that were its only reaction. A product can fall back until its by-product leaves, or until a further step uses it up, which is assumed to take a second. Only the time that a site spends unreacted is counted, so a rate can exceed that step's. A layer's group that leaves as a molecule counts as lost only once it's in the gas. An H atom that splits off an arriving molecule on a metal is assumed not to return. The rate includes the wait for a molecule, so it can't exceed the collisions, and methods that all reach that limit may still differ on the barrier. Tunnelling, other conformers and a weakly bound molecule's free gliding are left out, so the spread isn't the whole error. These are single steps on an ideal face, and not rates of growth.", "celsius": [150, 250, 350], "pressures_Pa": {"precursor": 10, "inhibitor": 100, "co-reactant": 100}}, "surfaces": {"Cu(111)": {"is": "bare Cu(111)", "work_function_eV": {"r²SCAN+rVV10": 4.93}}, "SiO₂": {"is": "amorphous SiO₂ with 4.1 OH per nm²", "note": "This is one patch of 1.5 nm² of one glass, whose sites differ from each other and from other patches'. It has strained small rings, and hollows about 5 Å deep.", "slab's_band_edges_from_the_vacuum_eV": {"r²SCAN+rVV10": {"highest_filled": -8.15, "lowest_empty": -1.93}, "HSE06-D3(BJ)": {"highest_filled": -9.09, "lowest_empty": -1.75}}}}, "precursor_on_the_clean_surfaces": {"Cu(111)": {"cell": "0.88 nm², 64 atoms before the gas, 4×4 k-points and 510 eV", "whole_molecule": {"held_by": "4 bonds between its Hf and the face's Cu and 3 bonds between its Cl and the face's Cu", "shortest_distances_Å": {"its Hf to the face's Cu": 2.51, "its Cl to the face's Cu": 2.43}, "its_most_stretched_bond": "Hf–Cl, by 8%", "bader_charge_of_the_bound_molecule_e": -0.3, "binding_energy_eV": {"r²SCAN+rVV10": -1.24, "rev-vdW-DF2": -0.72, "optB88-vdW": -0.78, "spread": "0.52 eV (42%)"}, "vibrations": "calculated", "desorption": {"log10_prefactor_per_second_at_250_C": 16.5, "log10_rate_constant_per_second": {"r²SCAN+rVV10": [3.0, 5.6, 7.4], "rev-vdW-DF2": [9.2, 10.6, 11.6], "optB88-vdW": [8.5, 10.1, 11.1], "spread": [6.2, 5.0, 4.2]}}}, "fastest_reaction_by_r²SCAN+rVV10_at_250_C": {"equation": "HfCl₄ → HfCl₃* + Cl*", "doubts": ["Some of these results are doubtful; see the notes after them."], "sort": "scission of its Hf–Cl bond", "lengths_at_its_top_Å": {"Hf–Cl, parting": 2.95}, "bader_charge_of_the_gas's_atoms_at_its_end_e": -0.21, "reaction_energy_eV": {"r²SCAN+rVV10": -1.19, "rev-vdW-DF2": -0.71, "optB88-vdW": -0.77, "spread": "0.48 eV (40%)"}, "vibrations": "calculated", "log10_prefactor_per_second_at_250_C": 12.8, "notes_on_the_results": {"doubts": ["By r²SCAN+rVV10 at 250 °C its product mostly falls back, so its rate rests on the assumed further step, and would be higher if that is quicker, as when its parts move apart on the metal or one of them desorbs."]}}}, "SiO₂": {"cell": "1.45 nm², 101 atoms before the gas, 1×1 k-points and 540 eV", "whole_molecule": {"held_by": "2 bonds between its Hf and the face's O and 2 hydrogen bonds between its Cl and the face's H", "shortest_distances_Å": {"its Hf to the face's O": 2.32, "its Cl to the face's H": 2.36}, "its_most_stretched_bond": "Hf–Cl, by 6%", "bader_charge_of_the_bound_molecule_e": -0.04, "binding_energy_eV": {"r²SCAN+rVV10": -1.32, "rev-vdW-DF2": -1.03, "optB88-vdW": -1.28, "HSE06-D3(BJ)": -1.36, "ωB97M-V": -1.44, "spread": "0.41 eV (31%)"}, "vibrations": "calculated", "desorption": {"log10_prefactor_per_second_at_250_C": 17.4, "log10_rate_constant_per_second": {"r²SCAN+rVV10": [3.0, 5.7, 7.6], "rev-vdW-DF2": [6.4, 8.5, 9.9], "optB88-vdW": [3.5, 6.2, 8.0], "HSE06-D3(BJ)": [2.5, 5.4, 7.3], "ωB97M-V": [1.6, 4.6, 6.7], "spread": [4.8, 3.9, 3.2]}}}, "fastest_reaction_by_r²SCAN+rVV10_at_250_C": {"equation": "O–H* + HfCl₄ → O–HfCl₃* + HCl", "sort": "exchange of its Cl with the face's O–H", "lengths_at_its_top_Å": {"O–H, parting": 1.39, "H–Cl, forming": 1.43, "Hf–O, forming": 2.1}, "reaction_energy_with_the_by_product_in_the_gas_eV": {"r²SCAN+rVV10": -0.56, "rev-vdW-DF2": -0.43, "optB88-vdW": -0.59, "HSE06-D3(BJ)": -0.66, "ωB97M-V": -0.67, "spread": "0.24 eV (43%)"}, "desorption_barrier_of_the_by_product_eV": {"r²SCAN+rVV10": 0.5, "rev-vdW-DF2": 0.4, "optB88-vdW": 0.49, "HSE06-D3(BJ)": 0.43, "ωB97M-V": 0.49, "spread": "0.10 eV (20%)"}, "vibrations": "calculated", "log10_prefactor_per_second_at_250_C": 12.5}}}, "inhibitor_on_the_clean_surfaces": {"Cu(111)": {"cell": "0.88 nm², 64 atoms before the gas, 4×4 k-points and 570 eV", "whole_molecule": {"held_by": "1 bond between its O and the face's Cu", "shortest_distances_Å": {"its O to the face's Cu": 2.14}, "its_most_stretched_bond": "O–H, by 3%", "bader_charge_of_the_bound_molecule_e": -0.07, "binding_energy_eV": {"r²SCAN+rVV10": -0.59, "rev-vdW-DF2": -0.4, "optB88-vdW": -0.46, "spread": "0.19 eV (32%)"}, "vibrations": "calculated", "desorption": {"log10_prefactor_per_second_at_250_C": 16.8, "log10_rate_constant_per_second": {"r²SCAN+rVV10": [10.7, 11.9, 12.7], "rev-vdW-DF2": ["at once", "at once", "at once"], "optB88-vdW": [12.2, "at once", "at once"]}}}, "fastest_reaction_by_r²SCAN+rVV10_at_250_C": {"equation": "CF₃COOH → O₂CCF₃* + H*", "doubts": ["Some of these results are doubtful; see the notes after them."], "sort": "scission of its O–H bond", "lengths_at_its_top_Å": {"O–H, parting": 1.45}, "bader_charge_of_the_gas's_atoms_at_its_end_e": -1.01, "vibrations": "calculated", "log10_prefactor_per_second_at_250_C": 13.0, "notes_on_the_results": {"doubts": ["By r²SCAN+rVV10 at 250 °C its H could return within a second, so its rate holds only if that H is carried off."]}}}, "SiO₂": {"cell": "1.45 nm², 101 atoms before the gas, 1×1 k-points and 570 eV", "whole_molecule": {"held_by": "1 hydrogen bond between its H and the face's O and 1 hydrogen bond between its O and the face's H", "shortest_distances_Å": {"its H to the face's O": 1.69, "its O to the face's H": 1.75}, "its_most_stretched_bond": "O–H, by 3%", "bader_charge_of_the_bound_molecule_e": -0.03, "binding_energy_eV": {"r²SCAN+rVV10": -1.03, "rev-vdW-DF2": -0.92, "optB88-vdW": -1.11, "HSE06-D3(BJ)": -0.98, "ωB97M-V": -0.98, "spread": "0.19 eV (18%)"}, "vibrations": "calculated", "desorption": {"log10_prefactor_per_second_at_250_C": 17.8, "log10_rate_constant_per_second": {"r²SCAN+rVV10": [6.7, 8.9, 10.3], "rev-vdW-DF2": [8.0, 9.9, 11.1], "optB88-vdW": [5.7, 8.0, 9.6], "HSE06-D3(BJ)": [7.4, 9.4, 10.7], "ωB97M-V": [7.3, 9.3, 10.7], "spread": [2.3, 1.9, 1.5]}}}, "fastest_reaction_by_r²SCAN+rVV10_at_250_C": {"equation": "OH* + CF₃COOH → O₂CCF₃* + H₂O", "sort": "condensation of its O–H with the face's O–H group", "lengths_at_its_top_Å": {"O–H, parting": 1.35, "Si–O, parting": 1.81, "H–O, forming": 1.08, "Si–O, forming": 1.92}, "reaction_energy_with_the_by_product_in_the_gas_eV": {"r²SCAN+rVV10": 0.11, "rev-vdW-DF2": 0.14, "optB88-vdW": 0.03, "HSE06-D3(BJ)": 0.11, "ωB97M-V": 0.08, "spread": "0.11 eV (100%)"}, "the_same_with_the_product_settled_to_a_lower_form_which_the_rates_do_not_use_eV": {"r²SCAN+rVV10": -0.07, "rev-vdW-DF2": -0.05, "optB88-vdW": -0.14, "HSE06-D3(BJ)": -0.09, "ωB97M-V": -0.08, "spread": "0.09 eV"}, "desorption_barrier_of_the_by_product_eV": {"r²SCAN+rVV10": 0.67, "rev-vdW-DF2": 0.6, "optB88-vdW": 0.65, "HSE06-D3(BJ)": 0.63, "ωB97M-V": 0.59, "spread": "0.08 eV (12%)"}, "vibrations": "calculated", "log10_prefactor_per_second_at_250_C": 11.6}, "other_reactions": [{"equation": "CF₃COOH → O₂CCF₃* + H*, opening one of the face's Si–O bonds", "doubts": ["Some of these results are doubtful; see the notes after them."], "notes_on_the_results": {"doubts": ["At 250 °C its product mostly falls back.", "A path with a saddle 0.30 eV lower was passed over, for its poorer product or its other stages.", "Its reaction energy is that of a lower form of the product, to which no way was calculated."]}}]}}, "inhibitor_layers": {"Cu(111)": {"form": "a layer of C₂O₂F₃ from CF₃COOH, held by O–Cu bonds (CF₃COOH → C₂O₂F₃* + ½ H₂)", "molecules_in_the_cell": 9, "molecules_per_nm2": 6.1, "height_Å": 4.6, "bonds_to_the_face": {"O–Cu": {"for_each_molecule": 2.4, "mean_Å": 2.04}}, "share_of_the_face_hidden_from_above": 1.0, "widest_opening_from_above_Å": 0.1, "widest_opening_with_one_missing_Å": 2.9, "energy_of_adding_the_first_eV": {"r²SCAN+rVV10": -0.92, "rev-vdW-DF2": -0.62, "optB88-vdW": -0.74, "spread": "0.30 eV (33%)"}, "loss_by_heat": {"equation": "C₂F₃O₂* → C₂F₃O* + O*", "doubts": ["An acid's layer on a metal may also decompose by C–F scission, which wasn't searched, and so may go far sooner than this.", "Some of these results are doubtful; see the notes after them."], "reaction_energy_eV": {"r²SCAN+rVV10": 1.88, "rev-vdW-DF2": 1.94, "optB88-vdW": 1.96, "spread": "0.08 eV (4%)"}, "vibrations": "calculated and estimated", "log10_rate_of_crossing_its_top_per_molecule_per_second": {"r²SCAN+rVV10": [-13.5, -8.4, -5.0], "rev-vdW-DF2": [-13.5, -8.4, -4.9], "optB88-vdW": [-14.0, -8.8, -5.2], "spread": [0.5, 0.4, 0.3]}, "notes_on_the_results": {"doubts": ["By r²SCAN+rVV10 at 250 °C its product mostly falls back, so its rate of crossing is an upper limit on its decomposing by this path.", "In C₂F₃O₂* → C₂F₃O* + O* nothing was followed to the gas. Its products lie where the path ended, which may be far above their lowest places. So the molecule may decompose nearly as fast as it crosses that top."]}}, "loss_by_H₂O": {"equation": "C₂F₃O₂* + H₂O → CF₃COOH + OH*", "doubts": ["Some of these results are doubtful; see the notes after them."], "reaction_energy_with_the_by_product_in_the_gas_eV": {"r²SCAN+rVV10": 0.69, "rev-vdW-DF2": 0.42, "optB88-vdW": 0.67, "spread": "0.27 eV (39%)"}, "vibrations": "calculated", "log10_rate_per_molecule_per_second": {"r²SCAN+rVV10": [-0.5, 1.1, 2.0], "rev-vdW-DF2": [1.2, 1.3, 1.4], "optB88-vdW": [-0.2, 1.1, 1.6], "spread": [1.7, 0.2, 0.6]}, "notes_on_the_results": {"doubts": ["This is of H₂O's binding. The face has rearranged under the bound molecule, in that 3 of its Cu–O bonds parted. The binding includes that, and no barrier to it was searched for."]}}}, "SiO₂": {"form": "a layer of C₂O₂F₃ from CF₃COOH, held by O–Si bonds, in place of some of the face's OH (CF₃COOH + OH* → C₂O₂F₃* + H₂O)", "molecules_in_the_cell": 5, "molecules_per_nm2": 3.4, "height_Å": 2.2, "bonds_to_the_face": {"O–Si": {"for_each_molecule": 1.0, "mean_Å": 1.66}}, "hydrogen_bonds": {"the face's O–H to its O": {"for_each_molecule": 0.2, "mean_Å": 1.77}}, "share_of_the_face_hidden_from_above": 0.7, "widest_opening_from_above_Å": 3.2, "widest_opening_with_one_missing_Å": 4.5, "face's_protons_left_in_the_cell": {"O–H": 1}, "energy_of_adding_the_first_eV": {"r²SCAN+rVV10": -0.07, "rev-vdW-DF2": -0.05, "optB88-vdW": -0.14, "HSE06-D3(BJ)": -0.09, "ωB97M-V": -0.08, "spread": "0.09 eV"}, "loss_by_heat": {"equation": "C₂F₃O₂* + H* → CF₃COOH", "doubts": ["Some of these results are doubtful; see the notes after them."], "reaction_energy_with_the_by_product_in_the_gas_eV": {"r²SCAN+rVV10": 1.47, "rev-vdW-DF2": 1.15, "optB88-vdW": 1.31, "HSE06-D3(BJ)": 1.39, "ωB97M-V": 1.44, "spread": "0.32 eV (22%)"}, "vibrations": "calculated", "log10_rate_per_molecule_per_second": {"rev-vdW-DF2": [5.5, 7.8, 8.8], "optB88-vdW": [3.5, 6.3, 8.0], "HSE06-D3(BJ)": [2.6, 5.5, 7.2], "ωB97M-V": [2.0, 5.0, 6.7]}, "notes_on_the_results": {"doubts": ["Another proposed path, which might be lower, came to nothing in DFT.", "The step C₂F₃O₂* + H* → CF₃COOH uses up a cell's 1 remaining acidic H, so by itself it can take at most 1 of its 5 molecules, and only thins the layer.", "The layer is crowded, in that its weakest molecule gains 0.3 eV less than a lone one in r²SCAN+rVV10. Any one molecule's loss can relieve that, so a fast loss may only thin the layer."]}}, "loss_by_H₂O": {"equation": "C₂F₃O₂* + H₂O → CF₃COOH + OH*", "doubts": ["Where a top has no imaginary vibration, its softest one is taken as the reaction's.", "Some of these results are doubtful; see the notes after them."], "reaction_energy_with_the_by_product_in_the_gas_eV": {"r²SCAN+rVV10": 0.01, "rev-vdW-DF2": -0.06, "optB88-vdW": 0.14, "HSE06-D3(BJ)": -0.09, "ωB97M-V": 0.06, "spread": "0.23 eV"}, "vibrations": "calculated", "log10_rate_per_molecule_per_second": {"r²SCAN+rVV10": [-1.8, -1.3, -1.0], "rev-vdW-DF2": [-2.2, -1.7, -1.3], "optB88-vdW": [-2.0, -1.5, -1.2], "HSE06-D3(BJ)": [-3.1, -2.4, -1.9], "ωB97M-V": [-3.4, -2.7, -2.2], "spread": [1.6, 1.4, 1.2]}, "notes_on_the_results": {"doubts": ["Its top has no imaginary vibration among the atoms that were moved, so it's very flat, or needs more of the face to move.", "The layer is crowded, in that its weakest molecule gains 0.3 eV less than a lone one in r²SCAN+rVV10. Any one molecule's loss can relieve that, so a fast loss may only thin the layer."]}}}}, "precursor_on_a_full_layer": {"Cu(111)": {"whole_molecule": {"held_by": "no bond or hydrogen bond, going by distances", "shortest_distances_Å": {"its Hf to an inhibitor's F": 3.3}, "height_of_its_Hf_above_the_undisturbed_layer's_highest_heavy_atom_Å": 3.2, "bader_charge_of_the_bound_molecule_e": 0.03, "binding_energy_eV": {"r²SCAN+rVV10": -0.39, "rev-vdW-DF2": -0.29, "optB88-vdW": -0.49, "spread": "0.20 eV (51%)"}, "vibrations": "estimated", "desorption": {"log10_rate_constant_per_second": {"r²SCAN+rVV10": ["at once", "at once", "at once"], "rev-vdW-DF2": ["at once", "at once", "at once"], "optB88-vdW": [12.0, 12.8, "at once"]}}}, "other_reactions": [{"equation": "HfCl₄ → HfCl₃* + Cl*", "doubts": ["Some of these results are doubtful; see the notes after them."], "r²SCAN+rVV10": {"reaction_energy_eV": -0.31}, "notes_on_the_results": {"doubts": ["The search moved inhibitors by up to 2.7 Å across the face, and the energies include that. No barrier to those moves was calculated, so the layer may block more than this shows."]}}]}, "SiO₂": {"note": "These take the layer as given, though r²SCAN+rVV10 doesn't show it to stay at 150 or 250 or 350 °C.", "cell": "1.45 nm², with 126 atoms in the slab and its layer, 1×1 k-points and a cutoff of 570 eV", "whole_molecule": {"held_by": "bonding of its Hf to an inhibitor's O", "shortest_distances_Å": {"its Hf to an inhibitor's O": 2.31}, "height_of_its_Hf_above_the_undisturbed_layer's_highest_heavy_atom_Å": -0.3, "bader_charge_of_the_bound_molecule_e": 0.01, "binding_energy_eV": {"r²SCAN+rVV10": -0.77, "rev-vdW-DF2": -0.53, "optB88-vdW": -0.77, "HSE06-D3(BJ)": -0.65, "ωB97M-V": -0.79, "spread": "0.26 eV (34%)"}, "vibrations": "estimated", "desorption": {"log10_prefactor_per_second_at_250_C": 17.9, "log10_rate_constant_per_second": {"r²SCAN+rVV10": [9.1, 10.8, 11.9], "rev-vdW-DF2": [12.0, "at once", "at once"], "optB88-vdW": [9.1, 10.8, 11.9], "HSE06-D3(BJ)": [10.5, 11.9, 12.8], "ωB97M-V": [8.8, 10.6, 11.7], "spread": [3.2, null, null]}}}, "fastest_reaction_by_r²SCAN+rVV10_at_250_C": {"equation": "O–H* + HfCl₄ → O–HfCl₃* + HCl", "sort": "exchange of its Cl with the face's O–H", "lengths_at_its_top_Å": {"O–H, parting": 1.72, "H–Cl, forming": 1.33, "Hf–O, forming": 2.16}, "reaction_energy_with_the_by_product_in_the_gas_eV": {"r²SCAN+rVV10": 0.49, "rev-vdW-DF2": 0.69, "optB88-vdW": 0.41, "HSE06-D3(BJ)": 0.65, "ωB97M-V": 0.41, "spread": "0.28 eV (57%)"}, "desorption_barrier_of_the_by_product_eV": "The products lie under 0.1 eV higher apart than where the path ended, which may be a strained state.", "vibrations": "calculated and from the clean face and estimated", "log10_prefactor_per_second_at_250_C": 13.1}, "other_reactions": [{"equation": "[C₂F₃O₂]* + HfCl₄ → Cl* + [C₂F₃O₂]HfCl₃, where the inhibitor's group is in square brackets", "doubts": ["Some of these results are doubtful; see the notes after them."], "r²SCAN+rVV10": {"reaction_energy_with_the_by_product_in_the_gas_eV": 0.27}, "notes_on_the_results": {"doubts": ["Its saddle is so flat that the precursor's and the reacting atoms' vibrations show no unstable mode, so it may be only a shoulder."]}}]}}, "precursor_on_a_layer_with_one_molecule_missing": {"Cu(111)": {"doubts": ["Some of these results are doubtful; see the notes after them."], "whole_molecule": {"held_by": "no bond or hydrogen bond, going by distances", "shortest_distances_Å": {"its Hf to an inhibitor's F": 3.21}, "height_of_its_Hf_above_the_undisturbed_layer's_highest_heavy_atom_Å": 1.1, "bader_charge_of_the_bound_molecule_e": 0.07, "binding_energy_eV": {"r²SCAN+rVV10": -0.7, "rev-vdW-DF2": -0.48, "optB88-vdW": -0.8, "spread": "0.32 eV (46%)"}, "vibrations": "estimated", "desorption": {"log10_prefactor_per_second_at_250_C": 16.5, "log10_rate_constant_per_second": {"r²SCAN+rVV10": [9.4, 10.8, 11.7], "rev-vdW-DF2": [12.1, 12.9, "at once"], "optB88-vdW": [8.3, 9.9, 10.9], "spread": [3.8, 3.0, null]}}}, "notes_on_the_results": {"doubts": ["The whole precursor also has a lower state between the inhibitors. In r²SCAN+rVV10 it lies at -1.36 eV from the gas, and a held structure on that way in at -0.40. The rates don't wait in it, and so may be too high where it's cool."]}}, "SiO₂": {"note": "These take the layer as given, though r²SCAN+rVV10 doesn't show it to stay at 150 or 250 or 350 °C.", "cell": "1.45 nm², with 121 atoms in the slab and its layer, 1×1 k-points and a cutoff of 570 eV", "whole_molecule": {"held_by": "bonding of its Hf to an inhibitor's O, bonding of its Hf to the face's O and hydrogen bonding of its Cl to the face's H", "shortest_distances_Å": {"its Cl to the face's H": 2.45, "its Hf to the face's O": 2.42, "its Hf to an inhibitor's O": 2.3}, "height_of_its_Hf_above_the_undisturbed_layer's_highest_heavy_atom_Å": -2.1, "bader_charge_of_the_bound_molecule_e": -0.01, "binding_energy_eV": {"r²SCAN+rVV10": -0.96, "rev-vdW-DF2": -0.62, "optB88-vdW": -0.9, "HSE06-D3(BJ)": -0.91, "ωB97M-V": -1.05, "spread": "0.43 eV (45%)"}, "vibrations": "estimated", "desorption": {"log10_prefactor_per_second_at_250_C": 17.8, "log10_rate_constant_per_second": {"r²SCAN+rVV10": [6.4, 8.6, 10.0], "rev-vdW-DF2": [10.4, 11.8, 12.8], "optB88-vdW": [7.1, 9.1, 10.5], "HSE06-D3(BJ)": [6.9, 9.0, 10.4], "ωB97M-V": [5.2, 7.7, 9.3], "spread": [5.2, 4.1, 3.5]}}}, "fastest_reaction_by_r²SCAN+rVV10_at_250_C": {"equation": "O–H* + HfCl₄ → O–HfCl₃* + HCl", "sort": "exchange of its Cl with the face's O–H", "lengths_at_its_top_Å": {"O–H, parting": 1.49, "H–Cl, forming": 1.39, "Hf–O, forming": 2.11}, "reaction_energy_with_the_by_product_in_the_gas_eV": {"r²SCAN+rVV10": -0.43, "rev-vdW-DF2": -0.25, "optB88-vdW": -0.48, "HSE06-D3(BJ)": -0.46, "ωB97M-V": -0.52, "spread": "0.27 eV (63%)"}, "desorption_barrier_of_the_by_product_eV": "The products lie under 0.1 eV higher apart than where the path ended, which may be a strained state.", "vibrations": "calculated and from the clean face and estimated", "log10_prefactor_per_second_at_250_C": 13.1}, "other_reactions": [{"equation": "[C₂F₃O₂]* + HfCl₄ → Cl* + [C₂F₃O₂]HfCl₃, where the inhibitor's group is in square brackets", "r²SCAN+rVV10": {"reaction_energy_with_the_by_product_in_the_gas_eV": 0.27}}]}}, "comparison": {"about": "These are calculated steps on ideal slabs, and no forecast of whether or where a film grows, even where the methods agree. A rule that we built on such steps called 22 of 50 published cases of selective deposition rightly (44%), where always saying “no selectivity” gets 25. What follows comes from the same states as the rates above. The precursor's uptake is how often an empty site gains it for at least a second. Where the bound molecule stays that long, every collision is assumed to count, less any that a calculated saddle before that state turns back. Otherwise it's the collisions times the chance of its likeliest reaction that leaves its central atom there. It has a range where a product can fall back or carry that atom off, or where the whole molecule, if it ignored its neighbours, would fill most sites but leaves within a second, as the further step that uses that state up takes a second or no time. Where r²SCAN+rVV10 has a by-product leave within that second, its calculated exit is the further step, and gives no range. By our own criterion the inhibitor stays where a lone molecule takes the layer's form within 100 s at 100 Pa, and then can't return to the gas within a second. A form that loses an H to a metal, or an acidic one to a bare metallic nitride's N or a metal's adsorbed O (whose hop to the metal is assumed), stays instead unless it's over 0.2 eV uphill in free energy, with that H adsorbed or gone as H₂ at 0.1 Pa, and always where we lack the H's energy. The layer is then taken to be complete, unless heat removes one of its molecules, or takes one over the top of a scission on a metal (other than a β hydrogen's), within a second, which may only thin it, and the precursor then has no rate. Nor has it where a form that wouldn't last crosses such a top, or loses one of two fragments other than H, sooner than it returns to the gas. Otherwise, where no form stays the surface is taken to be clean, though a few molecules may still break there, and where only another form does, whose layer wasn't calculated, the precursor has no rate. A layer is full by our own cut-off on what a further molecule gains, and a missing molecule's site is as it was before the inhibitor came. Further bonds, cross-links and reactions of a molecule's leftover ligands are left out, and only a few sorts of loss were searched. A form that has given off a by-product is assumed not to return, though on a hydroxylated oxide it might, by taking a neighbouring OH's proton.", "the_inhibitor's_fate": {"Cu(111)": {"note": "These leave out a possible way of decomposing, which wasn't searched.", "r²SCAN+rVV10": ["stays", "stays", "stays"], "rev-vdW-DF2": ["stays", "stays but may not fill its layer", "stays but may not fill its layer"], "optB88-vdW": ["stays", "stays", "stays"]}, "SiO₂": {"r²SCAN+rVV10": ["reacts too slowly to stay", "reacts too slowly to stay", "is thinned by heat"], "rev-vdW-DF2": ["reacts too slowly to stay", "reacts too slowly to stay", "reacts too slowly to stay"], "optB88-vdW": ["reacts too slowly to stay", "is thinned by heat", "is thinned by heat"], "HSE06-D3(BJ)": ["reacts too slowly to stay", "reacts too slowly to stay", "reacts too slowly to stay"], "ωB97M-V": ["reacts too slowly to stay", "reacts too slowly to stay", "reacts too slowly to stay"]}}, "log10_of_the_precursor's_uptake_on_Cu(111)_over_that_on_SiO₂": {"without the inhibitor": {"r²SCAN+rVV10": ["-3.0 to 0.0", "-5.5 to 0.0", "-7.1 to 0.0"], "rev-vdW-DF2": ["-8.7 to 0.1", "-9.8 to 0.4", "-10.1 to 0.9"], "optB88-vdW": ["-8.1 to 0.0", "-9.6 to 0.0", "-10.5 to 0.0"], "spread": [5.7, 4.3, 3.4]}}, "at_250_C": {"the inhibitor": "By r²SCAN+rVV10, on Cu(111) the inhibitor stays, and on SiO₂ it reacts too slowly to stay. On Cu(111) the layer's form lasts only if the H that it loses is carried off. On Cu(111) H₂O removes a better-held molecule of the layer in about 10^-1 s (C₂F₃O₂* + H₂O → CF₃COOH + OH*, +0.7 eV). What that leaves can differ from the calculated gap. On Cu(111) the layer may decompose far sooner than calculated, by a scission that wasn't searched. On SiO₂ the inhibitor would react in about 10^2.0 s, so a longer dose or a slightly lower barrier would leave some of it. By optB88-vdW, on SiO₂ it is thinned by heat.", "without the inhibitor": "By r²SCAN+rVV10, on Cu(111) the precursor is taken up by reacting (HfCl₄ → HfCl₃* + Cl*), at about 10^-1 s⁻¹, or at about 10^4 s⁻¹ if that product, which can fall back, is used up at once. On SiO₂ the precursor is taken up by reacting (O–H* + HfCl₄ → O–HfCl₃* + HCl), at about 10^4 s⁻¹. Its calculated uptake is left undecided between the two by all 3 methods."}}, "run_times": {"about": "Measured hours of all the calculations that this pair draws on, most of which other records share. A card is a GPU.", "programs": ["dft", "dft", "PET-MAD-S 1.6.0", "dft-python", "simple-dftd3 1.7"], "r²SCAN+rVV10": {"core_hours": 1738.03}, "rev-vdW-DF2": {"core_hours": 337.59}, "optB88-vdW": {"core_hours": 256.32}, "HSE06-D3(BJ)": {"core_hours": 53.06, "card_hours": 0.07}, "ωB97M-V": {"core_hours": 223.29, "card_hours": 0.12}, "searches, and other runs": {"core_hours": 1158.97, "card_hours": 0.29}}}